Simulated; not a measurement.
{"title": "HI replacing CH₃ on (*O)Si(CH₃)₃, on α-cristobalite SiO₂(101) with 2.4 OSiMe₃ and 2.4 OH per nm²", "sort": "exchange of an end group", "process": "chemical etching, by neutral molecules or atoms in a vacuum, with no ions, light or solvent", "equation": "(*O)Si(CH₃)₃ + HI(g) → (*O)SiI(CH₃)₂ + CH₄(g)", "notation": "A star marks an atom that is bound to the rest of the solid, a dot a dangling bond, and (g) one molecule or atom in the gas.", "surface": "α-cristobalite SiO₂(101) with 2.4 OSiMe₃ and 2.4 OH per nm².", "molecules": ["HI, hydrogen iodide"], "series": [{"series": "A molecule breaks one of a surface atom's bonds (the proton's relay: none; the surface: α-cristobalite SiO₂(101) with 2.4 OSiMe₃ and 2.4 OH per nm²; the site: 1; the bond: to CH₃; the atom's end groups: (CH₃)₃; the atom's bonds to the solid: 1)", "what_changes": "the etchant", "here": "HI"}], "method": {"slab": "The slab was cut from the bulk crystal, with two sheets of tetrahedra. Its lowest layers are held at the bulk's places, and their cut bonds are capped with H. Its top was annealed with the learned potential PET-MAD-S 1.6, and r²SCAN+rVV10 then chose among several forms. SiMe₃ took the place of H in half of the silanols. For this record DFT relaxed all but the 40 held atoms of the slab's 160 (Si₃₆C₁₂H₄₈O₆₄), in a periodic cell of 12.86 by 12.86 Å at 99° (1.63 nm²) that is 27.5 Å high.", "dft": "Plane-wave PAW DFT, with a cutoff of 540 eV (around which the plane waves fade out), the Γ point alone, Gaussian smearing of 0.01 eV and a dipole correction. Each gas is one molecule in a box, at the same cutoff. Structures were converged on r²SCAN+rVV10's own forces, to 0.03 eV/Å unless a doubt says otherwise, by our optimiser, in which a learned potential only chooses the next point. Each energy is then a single point with a search for lower electronic states, magnetic ones included. The values in HSE06-D3(BJ), rev-vdW-DF2, RPBE and ωB97M-V are such single points on r²SCAN+rVV10's structures, and not those methods' own minima or saddles. RPBE has no dispersion term, so can put a state that dispersion binds, as it does a large adsorbed molecule, far too high.", "search": "Paths were searched with the potential PET-MAD (PET-MAD-S 1.6, learned from r²SCAN without spin), with D3(BJ) added. From 3 choices of reacting atoms it relaxed 112 poses with the bonds half made, tried to climb from 16 of them to saddles, and drove the bonds from 10 other starts, and found 10 paths, repeats included. 3 of the lowest paths were then tried in DFT. The record gives one that runs downhill from the gas if there is one, and otherwise the lowest, preferring those without side reactions. Each saddle has a negative curvature in DFT, and was followed down on both sides. A lower path, or another reaction altogether, may exist. Any barrier between the gas and the path's start wasn't searched for in DFT. Beside those counts, a second search from 40 new starts, with another learned potential, offered DFT no further path. The lowest product was also sought by a second search, from new starts. DFT also relaxed an adsorbed form that was built from a like step's. That gave the adsorbed complex, in which the gas lies 5.4 Å from the nearest of the surface's reacting atoms.", "clusters": "A value “on a cluster” is the slab's in ωB97M-V, plus the named method's less ωB97M-V's on C3H11IOSi, which is cut from each structure around the reacting atoms, with H on its 1 cut bonds. A gas is its own cluster. Those runs are the DFT code's, all-electron and scalar-relativistic, with the functionals in x2c-TZVPPall with added diffuse functions, and with no counterpoise correction. CCSD(T) is on restricted Hartree–Fock orbitals, with a frozen core and frozen natural orbitals, in x2c-TZVPPall, and MP2 adds the step to x2c-QZVPPall with diffuse functions, without extrapolating. Whatever the cluster leaves out, such as most of a molecule's binding by dispersion, stays the hybrid's. As a test of the cut, the change from r²SCAN+rVV10 to ωB97M-V in the barrier differs by 0.02 eV between cluster and slab, or 1% of that value. The lowest product has a cluster of its own, around its reacting atoms and any other changed bonds, which is cut from the surface before the step too. No test of that cut is given.", "zero_point_terms": "They are harmonic, from the vibrations of 16 atoms at and around the reacting bonds, with all the others held.", "warnings": "The optimiser's points go through the program's interface for dynamics, which can warn of a trajectory's energy whenever the search jumps to an unrelated structure. A real change of electronic state at a given structure shows against its single point, and is then listed as a doubt."}, "known_errors": ["Where 17 saddles from the same search were set against experiments, mostly for small molecules on silicon and metals, r²SCAN+rVV10's energy from the gas was off by 0.38 eV on average (70% of their mean size), and too low in 16. Against seven measured activation energies of eliminations from silanes, halodisilanes and germanes in the gas, r²SCAN+rVV10 with zero-point terms was off by 0.18 eV on average (8%), and missed our mark on the changes between like reactions (0.28 eV off, or about 100% of their mean size). On those molecules ωB97M-V (7%) and CCSD(T) (5%) met our marks. The highest step of one atom's removal didn't predict the measured activation energies of eight whole etches of Si and SiO₂, and missed our mark. Three of those, all by halogens or their atoms, had a stage for which no path to a stable product was found, and the other five were off by 0.8 eV on average (about 80%).", "In a random 44 steps with a whole barrier, a harder search from another seed moved that by a mean 0.04 eV (3%), and lowered no highest saddle by over 0.05 eV, but in two it found only a barrier 0.3 or 0.5 eV (5 or 48%) higher. Of eight with a partial or stray path, it lowered one by 1.05 eV (75% of those barriers' mean). Of 11 with no barrier, it gave a saddle in one. ", "Energies are electronic ones, extrapolated to no smearing, with no zero-point, thermal or entropy terms and no spin–orbit coupling. They hold for this slab and coverage, and the slab's size wasn't varied for this case."], "doubts": ["Some of these results are doubtful; see the notes after them."], "reacting_bonds": {"mechanism_searched": "The reacting Si atom gains I, and the C atom from which it parts gains H.", "site_and_mechanism": "directly", "bonds_to_form": ["Si134–I161", "C135–H162"], "bonds_to_break": ["I161–H162", "Si134–C135"]}, "outcome": "One saddle was found on the path.", "values": [{"quantity": "barrier", "definition": "The energy of the saddle less that of the adsorbed complex. The path itself starts 0.16 eV above the latter, and no barrier between those two was calculated.", "eV": {"r²SCAN+rVV10": 1.43, "CCSD(T) on a cluster": 1.66, "HSE06-D3(BJ)": 1.52, "rev-vdW-DF2": 1.45, "RPBE": 1.28, "ωB97M-V": 1.5}, "agreement": "The slab's 4 methods with dispersion span 0.09 eV, or 6% of r²SCAN+rVV10's value.", "zero_point_term_to_add_eV": {"r²SCAN+rVV10": 0.1}}, {"quantity": "saddle's energy from the gas", "definition": "The energy of the saddle less that of the reactants apart. It's negative where the saddle lies below the gas's level.", "eV": {"r²SCAN+rVV10": 1.11, "CCSD(T) on a cluster": 1.34, "HSE06-D3(BJ)": 1.11, "rev-vdW-DF2": 1.16, "RPBE": 1.73, "ωB97M-V": 1.18}, "agreement": "The slab's 4 methods with dispersion agree on the sign, and span 0.07 eV, or 6% of r²SCAN+rVV10's value. RPBE, without dispersion, has the same sign as r²SCAN+rVV10.", "zero_point_term_to_add_eV": {"r²SCAN+rVV10": 0.14}}, {"quantity": "reverse barrier", "definition": "The energy of the saddle less that of the path's end.", "eV": {"r²SCAN+rVV10": 2.34, "CCSD(T) on a cluster": 2.56, "HSE06-D3(BJ)": 2.42, "rev-vdW-DF2": 2.31, "RPBE": 2.39, "ωB97M-V": 2.41}, "agreement": "The slab's 4 methods with dispersion span 0.11 eV, or 5% of r²SCAN+rVV10's value.", "zero_point_term_to_add_eV": {"r²SCAN+rVV10": 0.0}}, {"quantity": "largest rise", "definition": "Each method's own largest rise from one state to a later one, between the reactants and the products, among the states that it calculated. In r²SCAN+rVV10 it's from the adsorbed complex to the saddle.", "eV": {"r²SCAN+rVV10": 1.43, "CCSD(T) on a cluster": 1.66, "HSE06-D3(BJ)": 1.52, "rev-vdW-DF2": 1.45, "RPBE": 1.73, "ωB97M-V": 1.5}, "agreement": "The slab's 4 methods with dispersion span 0.09 eV, or 6% of r²SCAN+rVV10's value.", "zero_point_term_to_add_eV": {"r²SCAN+rVV10": 0.1}}, {"quantity": "adsorption energy", "definition": "The energy of the adsorbed complex less that of the reactants apart. It's negative where the gas binds, before it reacts. Only places near the reacting sites were searched.", "eV": {"r²SCAN+rVV10": -0.33, "CCSD(T) on a cluster": -0.32, "HSE06-D3(BJ)": -0.41, "rev-vdW-DF2": -0.29, "RPBE": 0.45, "ωB97M-V": -0.32}, "agreement": "The slab's 4 methods with dispersion agree on the sign, and span 0.12 eV, or 36% of r²SCAN+rVV10's value. RPBE, without dispersion, has the opposite sign to r²SCAN+rVV10.", "zero_point_term_to_add_eV": {"r²SCAN+rVV10": 0.04}}, {"quantity": "reaction energy", "definition": "The energy of the products apart less that of the reactants apart. It's negative where the step releases energy. The surface after was relaxed from this path's end, and may not be in its lowest form.", "eV": {"r²SCAN+rVV10": -1.04, "CCSD(T) on a cluster": -1.0, "HSE06-D3(BJ)": -1.11, "rev-vdW-DF2": -0.98, "RPBE": -0.95, "ωB97M-V": -1.01}, "agreement": "The slab's 4 methods with dispersion agree on the sign, and span 0.13 eV, or 13% of r²SCAN+rVV10's value. RPBE, without dispersion, has the same sign as r²SCAN+rVV10.", "zero_point_term_to_add_eV": {"r²SCAN+rVV10": 0.09}}, {"quantity": "reaction energy to the lowest product found", "definition": "The same equation's energy, to the lowest product of a separate search over sites and conformers, which a learned potential proposed and DFT relaxed. No path to that product was calculated. This case's series take this value. Its route or site: directly. In it Si134 is bonded to O133, C143, C139 and I161; I161 is bonded to Si134. r²SCAN+rVV10 chose that product, and in RPBE the record's other one is lower.", "eV": {"r²SCAN+rVV10": -1.1, "CCSD(T) on a cluster": -1.05, "HSE06-D3(BJ)": -1.19, "rev-vdW-DF2": -1.02, "RPBE": -0.83, "ωB97M-V": -1.05}, "agreement": "The slab's 4 methods with dispersion agree on the sign, and span 0.17 eV, or 15% of r²SCAN+rVV10's value. RPBE, without dispersion, has the same sign as r²SCAN+rVV10."}, {"quantity": "reaction energy before anything leaves", "definition": "The energy of the path's end less that of the reactants apart.", "eV": {"r²SCAN+rVV10": -1.24, "CCSD(T) on a cluster": -1.22, "HSE06-D3(BJ)": -1.3, "rev-vdW-DF2": -1.15, "RPBE": -0.66, "ωB97M-V": -1.23}, "agreement": "The slab's 4 methods with dispersion agree on the sign, and span 0.15 eV, or 12% of r²SCAN+rVV10's value. RPBE, without dispersion, has the same sign as r²SCAN+rVV10.", "zero_point_term_to_add_eV": {"r²SCAN+rVV10": 0.14}}, {"quantity": "desorption energy of what leaves", "definition": "The energy of the products apart less that of the path's end. It includes the surface's relaxation afterwards, and no barrier to it was searched for.", "eV": {"r²SCAN+rVV10": 0.2, "CCSD(T) on a cluster": 0.22, "HSE06-D3(BJ)": 0.19, "rev-vdW-DF2": 0.17, "RPBE": -0.29, "ωB97M-V": 0.22}, "agreement": "The slab's 4 methods with dispersion agree on the sign, and span 0.05 eV, or 25% of r²SCAN+rVV10's value. RPBE, without dispersion, has the opposite sign to r²SCAN+rVV10.", "zero_point_term_to_add_eV": {"r²SCAN+rVV10": -0.04}}], "rate_constants": {"about": "log₁₀ of rates in s⁻¹ over one saddle at one site, by harmonic transition-state theory. Each takes its method's energies, and r²SCAN+rVV10's quantum vibrations of the atoms that the zero-point terms cover, with those under 50 cm⁻¹ raised to that. The spread is that of the methods with dispersion. It isn't the whole error, since tunnelling, other paths, anharmonic motion and the other atoms' entropy are left out. None is given where a barrier is too low for the theory, or from a molecule that the method binds by under 3kT. They haven't been checked against measurements, and aren't rates of growth or etching.", "tables": [{"of": "From the gas over the saddle. It's for a free site and an ideal gas at 1 Torr, and holds while adsorbed molecules mostly desorb again. None is given where they would mostly fill the site.", "rates": [{"celsius": 25, "log10_per_second": {"r²SCAN+rVV10": -19.3, "CCSD(T) on a cluster": -23.1, "HSE06-D3(BJ)": -19.3, "rev-vdW-DF2": -20.2, "RPBE": -29.7, "ωB97M-V": -20.5}, "spread_in_decades": 3.8}, {"celsius": 250, "log10_per_second": {"r²SCAN+rVV10": -10.2, "CCSD(T) on a cluster": -12.4, "HSE06-D3(BJ)": -10.3, "rev-vdW-DF2": -10.8, "RPBE": -16.2, "ωB97M-V": -11.0}, "spread_in_decades": 2.2}, {"celsius": 600, "log10_per_second": {"r²SCAN+rVV10": -5.4, "CCSD(T) on a cluster": -6.7, "HSE06-D3(BJ)": -5.4, "rev-vdW-DF2": -5.7, "RPBE": -9.0, "ωB97M-V": -5.8}, "spread_in_decades": 1.3}]}, {"of": "From the adsorbed complex over the saddle. The molecule can desorb instead, so this doesn't rank gases by how readily they react.", "rates": [{"celsius": 25, "log10_per_second": {"r²SCAN+rVV10": -14.0, "CCSD(T) on a cluster": -17.9, "HSE06-D3(BJ)": -15.5, "rev-vdW-DF2": -14.3, "RPBE": null, "ωB97M-V": -15.2}, "spread_in_decades": 3.9}, {"celsius": 250, "log10_per_second": {"r²SCAN+rVV10": -2.9, "CCSD(T) on a cluster": -5.1, "HSE06-D3(BJ)": -3.8, "rev-vdW-DF2": -3.1, "RPBE": null, "ωB97M-V": -3.6}, "spread_in_decades": 2.2}, {"celsius": 600, "log10_per_second": {"r²SCAN+rVV10": 2.9, "CCSD(T) on a cluster": 1.6, "HSE06-D3(BJ)": 2.4, "rev-vdW-DF2": 2.8, "RPBE": null, "ωB97M-V": 2.5}, "spread_in_decades": 1.3}]}, {"of": "Backwards from the path's end over the saddle. The molecule can desorb instead, so this doesn't rank gases by how readily they react.", "rates": [{"celsius": 25, "log10_per_second": {"r²SCAN+rVV10": -28.8, "CCSD(T) on a cluster": -32.4, "HSE06-D3(BJ)": -30.0, "rev-vdW-DF2": -28.2, "RPBE": null, "ωB97M-V": -30.0}, "spread_in_decades": 4.2}, {"celsius": 250, "log10_per_second": {"r²SCAN+rVV10": -12.0, "CCSD(T) on a cluster": -14.1, "HSE06-D3(BJ)": -12.7, "rev-vdW-DF2": null, "RPBE": null, "ωB97M-V": -12.7}}]}]}, "states": {"about": "All of these are r²SCAN+rVV10's, unless a key names another method. An atom's number is its place in the cell, and a bonded neighbour is any atom within about 1.3 times the sum of the covalent radii, which at a saddle can be a mere contact. Energies count from the surface before the step, with any arriving gas far away. An imaginary wavenumber is from DFT's curvature along a direction that the optimiser's model gave, so its size is a lower limit. Stiff vibrations are the harmonic ones above 1300 cm⁻¹, of the atoms around the reacting bonds alone. A slab's gap and edges are those of the whole thin slab at its k-points, surface states and underside included, so they aren't the material's own. Where a molecule has no bound empty level, its LUMO is a state of its box. The dipole is the whole cell's, and is positive where its positive end is on top.", "in_order": [{"state": "the surface before the step", "is": "a minimum", "lengths_Å": {"Si134–C135": 1.86}, "bonded_neighbours_Å": {"Si134": "O133 1.66, C139 1.86, C135 1.86, C143 1.86", "C135": "H138 1.09, H137 1.09, H136 1.09, Si134 1.86"}, "bader_charges_e": {"Si134": 3.06, "C135": -0.75}, "gap_eV": {"r²SCAN+rVV10": 5.93, "HSE06-D3(BJ)": 6.74}, "band_edges_from_the_vacuum_eV": {"r²SCAN+rVV10": {"highest_filled": -6.86, "lowest_empty": -0.93}, "HSE06-D3(BJ)": {"highest_filled": -7.51, "lowest_empty": -0.78}}, "dipole_e_Å": 0.44}, {"state": "the arriving gas", "is": "a molecule of HI", "lengths_Å": {"I161–H162": 1.61}, "stiff_vibrations_per_cm": [2322], "bonded_neighbours_Å": {"I161": "H162 1.61", "H162": "I161 1.61"}, "bader_charges_e": {"I161": 0.06, "H162": -0.06}, "homo_lumo_gap_eV": {"r²SCAN+rVV10": 5.62, "HSE06-D3(BJ)": 6.19}}, {"state": "the adsorbed complex", "is": "a minimum off the path, the lowest that was found with the gas whole, which may lie at another site", "energy_eV": -0.33, "lengths_Å": {"I161–H162": 1.65, "H162–O98": 1.77, "I161–H101": 2.74}, "bonded_neighbours_Å": {"O98": "H102 0.97, Si74 1.64", "H101": "O97 0.97", "I161": "H162 1.65", "H162": "I161 1.65"}, "bader_charges_e": {"O98": -1.44, "H101": 0.62, "I161": -0.08, "H162": 0.1, "sum over the atoms from the gas": 0.02}, "gap_eV": {"r²SCAN+rVV10": 5.41, "HSE06-D3(BJ)": 6.08}, "dipole_e_Å": 0.33}, {"state": "the path's start", "is": "a minimum", "energy_eV": -0.17, "lengths_Å": {"Si134–I161": 4.97, "C135–H162": 4.84, "I161–H162": 1.62, "Si134–C135": 1.86}}, {"state": "the saddle", "is": "a saddle", "energy_eV": 1.11, "lengths_Å": {"Si134–I161": 3.3, "C135–H162": 1.16, "I161–H162": 2.42, "Si134–C135": 2.35}, "angles_deg": {"H162–I161–Si134": 34, "C135–Si134–I161": 75, "I161–H162–C135": 162, "Si134–C135–H162": 52}, "imaginary_wavenumber_per_cm": 89, "bonded_neighbours_Å": {"Si134": "O133 1.64, C139 1.82, C143 1.84, C135 2.35, H162 1.88", "C135": "H138 1.08, H136 1.09, H137 1.09, H162 1.16, Si134 2.35", "I161": "none", "H162": "C135 1.16, Si134 1.88"}, "bader_charges_e": {"Si134": 2.96, "C135": -0.24, "I161": -0.7, "H162": -0.02}, "gap_eV": {"r²SCAN+rVV10": 3.29, "HSE06-D3(BJ)": 3.94}, "dipole_e_Å": -0.63}, {"state": "the path's end", "is": "a minimum", "energy_eV": -1.24, "lengths_Å": {"Si134–I161": 2.48, "C135–H162": 1.09, "I161–H162": 3.53, "Si134–C135": 4.97}, "bonded_neighbours_Å": {"Si134": "O133 1.64, C139 1.84, C143 1.85, I161 2.48", "C135": "H136 1.09, H162 1.09, H138 1.09, H137 1.09", "I161": "Si134 2.48", "H162": "C135 1.09"}, "bader_charges_e": {"Si134": 2.92, "C135": -0.01, "I161": -0.64, "H162": 0.01}, "gap_eV": {"r²SCAN+rVV10": 5.24, "HSE06-D3(BJ)": 5.94}, "dipole_e_Å": 0.12}, {"state": "the surface after the step", "is": "a minimum", "lengths_Å": {"Si134–I161": 2.48}, "bonded_neighbours_Å": {"Si134": "O133 1.64, C139 1.85, C143 1.85, I161 2.48", "I161": "Si134 2.48"}, "bader_charges_e": {"Si134": 2.92, "I161": -0.64}, "gap_eV": {"r²SCAN+rVV10": 5.25, "HSE06-D3(BJ)": 5.93}, "band_edges_from_the_vacuum_eV": {"r²SCAN+rVV10": {"highest_filled": -6.46, "lowest_empty": -1.21}, "HSE06-D3(BJ)": {"highest_filled": -6.92, "lowest_empty": -0.99}}, "dipole_e_Å": 0.18}, {"state": "the leaving gas", "is": "a molecule of CH₄", "lengths_Å": {"C135–H162": 1.09}, "bonded_neighbours_Å": {"C135": "H162 1.09, H138 1.09, H136 1.09, H137 1.09", "H162": "C135 1.09"}, "bader_charges_e": {"C135": 0.02, "H162": -0.01}, "homo_lumo_gap_eV": {"r²SCAN+rVV10": 9.74, "HSE06-D3(BJ)": 10.18}}]}, "structures": {"about": "Positions in Å of the reacting groups and the atoms that hold them, with the vacuum along +z. The minima and saddles are r²SCAN+rVV10's. The slab is periodic in its plane, so two bonded atoms may be printed a cell apart.", "the path's start": "O133 8.74 8.32 14.36; Si134 8.03 8.11 15.84; C135 9.27 8.53 17.16; H136 9.64 9.55 17.04; H137 8.79 8.47 18.14; H138 10.13 7.87 17.16; C139 6.57 9.25 16.05; C143 7.43 6.36 16.01; I161 4.11 7.40 18.82; H162 5.31 7.79 19.83", "the saddle": "O133 8.67 8.38 14.37; Si134 7.64 8.09 15.62; C135 9.49 8.58 16.98; H136 9.51 9.58 16.55; H137 9.83 8.62 18.02; H138 10.10 7.89 16.42; C139 6.54 9.52 15.85; C143 7.17 6.32 15.54; I161 6.57 7.54 18.69; H162 8.45 8.19 17.31", "the path's end": "O133 8.74 8.38 14.39; Si134 7.89 8.12 15.77; C135 11.46 11.57 15.84; H136 11.39 12.48 15.24; H137 11.20 11.79 16.87; H138 12.47 11.17 15.79; C139 6.49 9.31 15.94; C143 7.34 6.35 15.90; I161 9.33 8.56 17.73; H162 10.77 10.83 15.44"}, "notes_on_the_results": {"doubts": ["The groups are crowded, and this is one of several ways to place them."]}, "run_times": ["search for the step's paths with the learned potential PET-MAD and D3(BJ) (162 atoms): 3,107 s on 16 vCPUs (AMD EPYC).", "starts for a second search with the learned potential PET-MAD and D3(BJ) (162 atoms): 558 s on 8 vCPUs (AMD EPYC).", "searches for saddles and their ends with a learned potential, and not DFT (162 atoms): 91 s on one shared H100.", "r²SCAN+rVV10 relaxation, with the learned potential PET-MAD choosing the steps, 12 runs (157 to 162 atoms): 50 to 172 s each on 16 vCPUs (AMD EPYC, AMD EPYC 9755, Intel Xeon).", "r²SCAN+rVV10 single point, with a search for lower electronic states, 15 runs (157 to 162 atoms): 69 to 134 s each on 16 vCPUs (AMD EPYC, AMD EPYC 9755, Intel Xeon).", "r²SCAN+rVV10 relaxation of a molecule in the DFT code, with the learned potential PET-MAD choosing the steps, 3 runs (2 to 5 atoms): 12 to 31 s each on 8 vCPUs (AMD EPYC).", "r²SCAN+rVV10 single point of a molecule in the DFT code, with a search for lower electronic states, 3 runs (2 to 5 atoms): 15 to 27 s each on 8 vCPUs (AMD EPYC).", "r²SCAN+rVV10 search for saddles and their ends in the DFT code, with the learned potential PET-MAD choosing the steps (162 atoms): 1,334 s on 16 vCPUs (AMD EPYC).", "search for the lowest product with the learned potential PET-MAD and D3(BJ) (162 atoms): 506 s on 16 vCPUs (Intel Xeon).", "first guesses at the step's saddles with the learned potential PET-MAD and D3(BJ) (162 atoms): 637 s on 16 vCPUs (AMD EPYC).", "relaxations with a learned potential, and not DFT (157 atoms): 33 s on one shared H100.", "checks of the proposed structures with the learned potential PET-MAD and D3(BJ) (162 atoms): 66 s on 8 vCPUs (Intel Xeon).", "rev-vdW-DF2 single point, with a search for lower electronic states, 2 runs (157 to 160 atoms): 51 to 58 s each on 16 vCPUs (AMD EPYC).", "RPBE single point, with a search for lower electronic states, 2 runs (157 to 160 atoms): 34 to 36 s each on 16 vCPUs (AMD EPYC).", "HSE06-D3(BJ) single point, with a search for lower electronic states, 2 runs (157 to 160 atoms): 18 to 24 s each on one H200.", "ωB97M-V single point, with a search for lower electronic states, 2 runs (157 to 160 atoms): 29 to 39 s each on one H200.", "rev-vdW-DF2 single point of a molecule in the DFT code, with a search for lower electronic states, 2 runs (2 to 5 atoms): 14 to 16 s each on 8 vCPUs (AMD EPYC).", "RPBE single point of a molecule in the DFT code, with a search for lower electronic states, 2 runs (2 to 5 atoms): 9 to 13 s each on 8 vCPUs (AMD EPYC).", "HSE06-D3(BJ) single point of a molecule in the DFT code, with a search for lower electronic states, 2 runs (2 to 5 atoms): 14 to 16 s each on 8 vCPUs (AMD EPYC).", "ωB97M-V single point of a molecule in the DFT code, with a search for lower electronic states, 2 runs (2 to 5 atoms): 48 to 52 s each on 8 vCPUs (AMD EPYC).", "rev-vdW-DF2 single points on 4 structures in the DFT code, with a search for lower electronic states (162 atoms): 444 s on 16 vCPUs (AMD EPYC 9755).", "RPBE single points on 4 structures in the DFT code, with a search for lower electronic states (162 atoms): 356 s on 16 vCPUs (AMD EPYC 9755).", "HSE06-D3(BJ) single points on 4 structures in the DFT code, with a search for lower electronic states (162 atoms): 57 s on one H100.", "ωB97M-V single points on 4 structures in the DFT code, with a search for lower electronic states (162 atoms): 120 s on one H100.", "r²SCAN+rVV10 force constants by finite differences in the DFT code, 5 runs (157 to 162 atoms): 824 to 1,919 s each on 16 vCPUs (AMD EPYC, AMD EPYC 9755, Intel Xeon).", "r²SCAN+rVV10 force constants by finite differences in the DFT code, 2 runs (2 to 5 atoms): 31 to 90 s each on 8 vCPUs (AMD EPYC).", "single points of a molecule or a capped cluster in HSE06-D3(BJ), ωB97M-V, r²SCAN+rVV10, in a triple-zeta basis, in the DFT code, 8 runs (2 to 17 atoms): 5 to 18 s each on 8 vCPUs (AMD EPYC, AMD EPYC 9755).", "CCSD(T) of a molecule or a capped cluster in a triple-zeta basis, with MP2 in a quadruple-zeta one, in the DFT code, 3 runs (2 to 15 atoms): 7 to 119 s each on 8 vCPUs (AMD EPYC).", "CCSD(T) of a molecule or a capped cluster in a triple-zeta basis, with MP2 in a quadruple-zeta one, in the DFT code, 5 runs (12 to 17 atoms): 33 to 70 s each on 16 vCPUs (AMD EPYC, AMD EPYC 9755)."]}